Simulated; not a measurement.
{"formula": "CaFe3Si4O12", "space_group": "C2", "property": "vacancy", "of": {"defect": "Ca vacancy", "charge": 0}, "method": {"name": "r²SCAN+U (U = 2.5 eV on Fe) supercell, relaxed in a fixed cell", "program": "dft", "known_error": ""}, "notes": ["Only the neutral defect was calculated, though in a crystal with a gap a charged one may cost less.", "The remaining notes are on the crystal's structure and ground state.", "In our tests on oxides, the gap in r²SCAN with a U missed measured ones by 0.5 eV on average, and was about as often too wide as too narrow.", "r²SCAN+U can choose the wrong magnetic order, or give one to a crystal that really has none."], "values": {"formation_energy_with_its_atom_put_in_its_element_eV": null, "element_as": null, "change_of_net_moment_muB": null}, "structure": {"cell": {"a": 9.795, "b": 9.069, "c": 5.246, "beta": 106.13}, "sites": [["Ca", "2a", 0, 0.0016, 0], ["Fe", "2a", 0, 0.6129, 0], ["Fe", "2b", 0, 0.4415, 0.5], ["Fe", "2b", 0, 0.7994, 0.5], ["Si", "4c", 0.2042, 0.2898, 1.0015], ["Si", "4c", 0.2087, 0.1099, 0.51], ["O", "4c", 0.1185, 0.4378, 0.8825], ["O", "4c", 0.1195, 0.615, 0.4034], ["O", "4c", 0.1249, 0.7958, 0.9086], ["O", "4c", 0.138, 0.954, 0.4193], ["O", "4c", 0.1473, 0.221, 0.2477], ["O", "4c", 0.1507, 0.1669, 0.7597]], "relaxed_in": "r²SCAN+U (U = 2.5 eV on Fe)", "starting_structure": "a calculated one from the Materials Project"}, "ground_state": {"method": "r²SCAN+U", "program": "dft", "energy_above_hull_meV_per_atom": 7, "magnetic_order": "antiferromagnetic"}, "notes_on_the_results": {"notes": ["Its energy isn't settled. It changes how the orbitals are filled over 5.0 Å away, so the supercell has left the crystal's state. In a supercell of 120 atoms that repeats every 10.5 Å, the calculation gave 5.78 eV for the vacancy, against fcc Ca (space group Fm-3m). The vacancy is set against the supercell relaxed without it, which lies 0.08 eV under the undistorted crystal. The cell's net moment changed by 2.00 μB. A lone vacancy's energy in this crystal may be very different, so nothing here counts as a value. A learned potential (PET-OMat) gave DFT its first guess. Two further starting structures for DFT had a new bond between two of the vacancy's anions. Those gave no clearly lower form."]}, "run_times": {"this_property": ["The learned potential PET-OMat, relaxations of a supercell with a vacancy (119 atoms, 1 defect position): 2.9 min on 16 vCPUs (AMD EPYC).", "r²SCAN+U relaxation in a fixed cell, 10 runs (4 k-points, spin-polarised): from 2.2 min (120 atoms, 7 steps) to 8.5 min (119 atoms, 18 steps) on 16 vCPUs (AMD EPYC), summing to 45 min.", "r²SCAN+U single point (40 atoms, 12 k-points, spin-polarised): 36 s on 4 vCPUs (AMD EPYC).", "r²SCAN+U single point, 3 runs (spin-polarised): from 36 s (40 atoms, 36 k-points) to 2.9 min (120 atoms, 12 k-points) on 16 vCPUs (AMD EPYC), summing to 5.3 min.", "Together these used 14 vCPU-hours.", "Its runs, timed or not, include those on the perfect crystal, but not any shared ones behind its element's energy."]}}